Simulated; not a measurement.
{"series": "XPS shifts: perfect cells of amorphous In–Ga–Zn oxides in which Zn is 1/2 of the cations", "what_changes": "how much of the rest is Ga, in place of In, and the rate of cooling where the members' names differ in it", "about": "These values are gathered from the members' own records, and the series may have further members that aren't given here. A pair of members is compared in the methods that have both. The methods disagree on it if two put it in opposite orders, each by more than any stated margin, and it's otherwise too close to tell if one is within that margin. Signs are counted likewise. A percentage is null where the mean size is within the margin. Agreement between methods doesn't show that they're right.", "quantities": [{"quantity": "the standard deviation over a film of the In 3d shift of an atom drawn at random, with the hole, in eV", "methods_and_checks": ["Plane-wave PAW DFT in VASP 6.6.1, with the potentials In_d, Ga_d_GW, Zn, O and H, at 450 eV, in a periodic amorphous cell of about 72 metal atoms, made self-consistent at the one k-point (¼, ¼, ¼). Each run begins with a rough one in PBEsol, which in a charged cell gives a BRMIX warning, as it starts from neutral atoms. Every run is a single point at a structure that r²SCAN relaxed in our DFT code, in a cell that a learned potential had quenched. r²SCAN and LAK are meta-GGAs, and HSE06 is a screened hybrid. A shift is a core electron's binding energy, as XPS sees it, less its element's mean in the perfect cell. An initial-state shift has no hole, and is that of the depth of r²SCAN's 1s level, for the metals too. A shift with the hole comes from the cost in total energy of taking an electron from one atom's O 1s, In 3d, Ga 2p or Zn 2p shell and out of the cell, while the valence electrons relax, without spin, and the atoms and the other core electrons are held. That cost less the 1s level's depth is set against its mean over eight O, or two atoms of that metal, drawn at random from the perfect cell, and the difference is added to the initial-state shift. So a cell's drawn atoms of one element have the same mean shift in every method, and the methods' agreement on the metals is partly by construction. The crystals were relaxed in r²SCAN in VASP, and then run likewise. In, Ga and Zn count as bonded to O within 2.65, 2.35 and 2.5 Å, and to H within 2.45, 2.2 and 2.25, and H to O within 1.3. An initial-state shift can have the wrong sign beside a defect: in our first 450 or so defects, r²SCAN's hole added 0.4 to 1.0 eV at a hydroxyl, and took 0.3 to 1.0 eV from a metal with trapped electrons, 0.2 ± 0.1 from a hydride's metal and 0.1 ± 0.2 from an O beside a vacancy. Beside a charged defect that was alone, with no free carriers, the shifts would be roughly 0.2 eV higher for each positive charge and lower for each negative one, which can be 100% of them, and that isn't added. The few drawn atoms leave the zero of the shifts with a hole unsure by about 0.04 eV, or 8% of a shift of 0.5 eV. In five defects' cells, a cutoff of 600 eV or four k-points moved r²SCAN's shifts by at most 0.01 eV, or 2% of their mean size. Between gases, such shifts were within about 5% of those of PySCF with all electrons, though each metal had only two or three gases. No larger cell was tried, and no second code has repeated a film. Against hydroxyls' measured O 1s shifts in eight crystalline hydroxides and oxyhydroxides, r²SCAN's were 14% (0.16 eV) off on average, mostly too small, which passes our bar of 25%. LAK's and HSE06's were 12% off. In amorphous InGaZnO₄, ZnGa₂O₄ and ZnAl₂O₄, seven separations of O 1s from a metal's line, less the same in that metal's own oxide, were 92% (0.23 eV) off in r²SCAN, which misses that bar, though the sources themselves scatter by 0.1 to 0.3 eV. The shifts of metal–metal bonds in GaSe and InSe had the right sign and were 33% too small, but are too few for a test. No shift at a vacancy or a hydride was checked. The methods share their atoms, so they can agree on a difference that is only the sample's scatter."], "members": [{"member": "In:Ga:Zn = 1:0:1, cooled at 10 K/ps", "note": "Over 14 values, with a standard error of about 0.06.", "r²SCAN": 0.3, "LAK": 0.31, "HSE06": 0.31}, {"member": "In:Ga:Zn = 5:1:6, cooled at 10 K/ps", "note": "Over 14 values, with a standard error of about 0.03.", "r²SCAN": 0.17, "LAK": 0.18, "HSE06": 0.17}, {"member": "In:Ga:Zn = 2:1:3, cooled at 10 K/ps", "note": "Over 14 values, with a standard error of about 0.06.", "r²SCAN": 0.29, "LAK": 0.29, "HSE06": 0.3}, {"member": "In:Ga:Zn = 1:1:2, cooled at 30 K/ps", "note": "Over 16 values, with a standard error of about 0.04.", "r²SCAN": 0.24, "LAK": 0.24, "HSE06": 0.24}], "agreement": {"margin": 0.08, "all methods": {"on_each_member's_sign": {"agree": 4, "disagree": 0}, "on_each_pair's_order": {"agree": 2, "disagree": 0, "too_close_to_tell": 4}}, "LAK against r²SCAN": {"on_each_member's_sign": {"agree": 4, "disagree": 0}, "on_each_pair's_order": {"agree": 2, "disagree": 0, "too_close_to_tell": 4}, "mean_difference": 0.005, "mean_absolute_difference_as_percent_of_the_mean_size": 2.0, "mean_absolute_difference_in_changes_between_members_as_percent_of_their_mean_size": null}, "HSE06 against r²SCAN": {"on_each_member's_sign": {"agree": 4, "disagree": 0}, "on_each_pair's_order": {"agree": 2, "disagree": 0, "too_close_to_tell": 4}, "mean_difference": 0.005, "mean_absolute_difference_as_percent_of_the_mean_size": 2.0, "mean_absolute_difference_in_changes_between_members_as_percent_of_their_mean_size": null}}}, {"quantity": "the standard deviation over a film of the O 1s shift of an atom drawn at random, with the hole, in eV", "methods_and_checks": ["Plane-wave PAW DFT in VASP 6.6.1, with the potentials In_d, Ga_d_GW, Zn, O and H, at 450 eV, in a periodic amorphous cell of about 72 metal atoms, made self-consistent at the one k-point (¼, ¼, ¼). Each run begins with a rough one in PBEsol, which in a charged cell gives a BRMIX warning, as it starts from neutral atoms. Every run is a single point at a structure that r²SCAN relaxed in our DFT code, in a cell that a learned potential had quenched. r²SCAN and LAK are meta-GGAs, and HSE06 is a screened hybrid. A shift is a core electron's binding energy, as XPS sees it, less its element's mean in the perfect cell. An initial-state shift has no hole, and is that of the depth of r²SCAN's 1s level, for the metals too. A shift with the hole comes from the cost in total energy of taking an electron from one atom's O 1s, In 3d, Ga 2p or Zn 2p shell and out of the cell, while the valence electrons relax, without spin, and the atoms and the other core electrons are held. That cost less the 1s level's depth is set against its mean over eight O, or two atoms of that metal, drawn at random from the perfect cell, and the difference is added to the initial-state shift. So a cell's drawn atoms of one element have the same mean shift in every method, and the methods' agreement on the metals is partly by construction. The crystals were relaxed in r²SCAN in VASP, and then run likewise. In, Ga and Zn count as bonded to O within 2.65, 2.35 and 2.5 Å, and to H within 2.45, 2.2 and 2.25, and H to O within 1.3. An initial-state shift can have the wrong sign beside a defect: in our first 450 or so defects, r²SCAN's hole added 0.4 to 1.0 eV at a hydroxyl, and took 0.3 to 1.0 eV from a metal with trapped electrons, 0.2 ± 0.1 from a hydride's metal and 0.1 ± 0.2 from an O beside a vacancy. Beside a charged defect that was alone, with no free carriers, the shifts would be roughly 0.2 eV higher for each positive charge and lower for each negative one, which can be 100% of them, and that isn't added. The few drawn atoms leave the zero of the shifts with a hole unsure by about 0.04 eV, or 8% of a shift of 0.5 eV. In five defects' cells, a cutoff of 600 eV or four k-points moved r²SCAN's shifts by at most 0.01 eV, or 2% of their mean size. Between gases, such shifts were within about 5% of those of PySCF with all electrons, though each metal had only two or three gases. No larger cell was tried, and no second code has repeated a film. Against hydroxyls' measured O 1s shifts in eight crystalline hydroxides and oxyhydroxides, r²SCAN's were 14% (0.16 eV) off on average, mostly too small, which passes our bar of 25%. LAK's and HSE06's were 12% off. In amorphous InGaZnO₄, ZnGa₂O₄ and ZnAl₂O₄, seven separations of O 1s from a metal's line, less the same in that metal's own oxide, were 92% (0.23 eV) off in r²SCAN, which misses that bar, though the sources themselves scatter by 0.1 to 0.3 eV. The shifts of metal–metal bonds in GaSe and InSe had the right sign and were 33% too small, but are too few for a test. No shift at a vacancy or a hydride was checked. The methods share their atoms, so they can agree on a difference that is only the sample's scatter."], "members": [{"member": "In:Ga:Zn = 1:0:1, cooled at 10 K/ps", "note": "Over 56 values, with a standard error of about 0.02.", "r²SCAN": 0.26, "LAK": 0.26, "HSE06": 0.27}, {"member": "In:Ga:Zn = 5:1:6, cooled at 10 K/ps", "note": "Over 56 values, with a standard error of about 0.03.", "r²SCAN": 0.3, "LAK": 0.31, "HSE06": 0.31}, {"member": "In:Ga:Zn = 2:1:3, cooled at 10 K/ps", "note": "Over 56 values, with a standard error of about 0.04.", "r²SCAN": 0.4, "LAK": 0.41, "HSE06": 0.42}, {"member": "In:Ga:Zn = 1:1:2, cooled at 30 K/ps", "note": "Over 64 values, with a standard error of about 0.04.", "r²SCAN": 0.43, "LAK": 0.44, "HSE06": 0.45}, {"member": "In:Ga:Zn = 0:1:1, cooled at 10 K/ps", "note": "Over 64 values, with a standard error of about 0.03.", "r²SCAN": 0.35, "LAK": 0.35, "HSE06": 0.36}], "agreement": {"margin": 0.06, "all methods": {"on_each_member's_sign": {"agree": 5, "disagree": 0}, "on_each_pair's_order": {"agree": 6, "disagree": 0, "too_close_to_tell": 4}}, "LAK against r²SCAN": {"on_each_member's_sign": {"agree": 5, "disagree": 0}, "on_each_pair's_order": {"agree": 6, "disagree": 0, "too_close_to_tell": 4}, "mean_difference": 0.006, "mean_absolute_difference_as_percent_of_the_mean_size": 1.7, "mean_absolute_difference_in_changes_between_members_as_percent_of_their_mean_size": 6.8}, "HSE06 against r²SCAN": {"on_each_member's_sign": {"agree": 5, "disagree": 0}, "on_each_pair's_order": {"agree": 6, "disagree": 0, "too_close_to_tell": 4}, "mean_difference": 0.014, "mean_absolute_difference_as_percent_of_the_mean_size": 4.0, "mean_absolute_difference_in_changes_between_members_as_percent_of_their_mean_size": 6.8}}}, {"quantity": "the standard deviation over a film of the Zn 2p shift of an atom drawn at random, with the hole, in eV", "methods_and_checks": ["Plane-wave PAW DFT in VASP 6.6.1, with the potentials In_d, Ga_d_GW, Zn, O and H, at 450 eV, in a periodic amorphous cell of about 72 metal atoms, made self-consistent at the one k-point (¼, ¼, ¼). Each run begins with a rough one in PBEsol, which in a charged cell gives a BRMIX warning, as it starts from neutral atoms. Every run is a single point at a structure that r²SCAN relaxed in our DFT code, in a cell that a learned potential had quenched. r²SCAN and LAK are meta-GGAs, and HSE06 is a screened hybrid. A shift is a core electron's binding energy, as XPS sees it, less its element's mean in the perfect cell. An initial-state shift has no hole, and is that of the depth of r²SCAN's 1s level, for the metals too. A shift with the hole comes from the cost in total energy of taking an electron from one atom's O 1s, In 3d, Ga 2p or Zn 2p shell and out of the cell, while the valence electrons relax, without spin, and the atoms and the other core electrons are held. That cost less the 1s level's depth is set against its mean over eight O, or two atoms of that metal, drawn at random from the perfect cell, and the difference is added to the initial-state shift. So a cell's drawn atoms of one element have the same mean shift in every method, and the methods' agreement on the metals is partly by construction. The crystals were relaxed in r²SCAN in VASP, and then run likewise. In, Ga and Zn count as bonded to O within 2.65, 2.35 and 2.5 Å, and to H within 2.45, 2.2 and 2.25, and H to O within 1.3. An initial-state shift can have the wrong sign beside a defect: in our first 450 or so defects, r²SCAN's hole added 0.4 to 1.0 eV at a hydroxyl, and took 0.3 to 1.0 eV from a metal with trapped electrons, 0.2 ± 0.1 from a hydride's metal and 0.1 ± 0.2 from an O beside a vacancy. Beside a charged defect that was alone, with no free carriers, the shifts would be roughly 0.2 eV higher for each positive charge and lower for each negative one, which can be 100% of them, and that isn't added. The few drawn atoms leave the zero of the shifts with a hole unsure by about 0.04 eV, or 8% of a shift of 0.5 eV. In five defects' cells, a cutoff of 600 eV or four k-points moved r²SCAN's shifts by at most 0.01 eV, or 2% of their mean size. Between gases, such shifts were within about 5% of those of PySCF with all electrons, though each metal had only two or three gases. No larger cell was tried, and no second code has repeated a film. Against hydroxyls' measured O 1s shifts in eight crystalline hydroxides and oxyhydroxides, r²SCAN's were 14% (0.16 eV) off on average, mostly too small, which passes our bar of 25%. LAK's and HSE06's were 12% off. In amorphous InGaZnO₄, ZnGa₂O₄ and ZnAl₂O₄, seven separations of O 1s from a metal's line, less the same in that metal's own oxide, were 92% (0.23 eV) off in r²SCAN, which misses that bar, though the sources themselves scatter by 0.1 to 0.3 eV. The shifts of metal–metal bonds in GaSe and InSe had the right sign and were 33% too small, but are too few for a test. No shift at a vacancy or a hydride was checked. The methods share their atoms, so they can agree on a difference that is only the sample's scatter."], "members": [{"member": "In:Ga:Zn = 1:0:1, cooled at 10 K/ps", "note": "Over 14 values, with a standard error of about 0.04.", "r²SCAN": 0.23, "LAK": 0.23, "HSE06": 0.23}, {"member": "In:Ga:Zn = 5:1:6, cooled at 10 K/ps", "note": "Over 14 values, with a standard error of about 0.05.", "r²SCAN": 0.26, "LAK": 0.27, "HSE06": 0.27}, {"member": "In:Ga:Zn = 2:1:3, cooled at 10 K/ps", "note": "Over 14 values, with a standard error of about 0.06.", "r²SCAN": 0.29, "LAK": 0.3, "HSE06": 0.3}, {"member": "In:Ga:Zn = 1:1:2, cooled at 30 K/ps", "note": "Over 16 values, with a standard error of about 0.05.", "r²SCAN": 0.28, "LAK": 0.29, "HSE06": 0.29}, {"member": "In:Ga:Zn = 0:1:1, cooled at 10 K/ps", "note": "Over 16 values, with a standard error of about 0.07.", "r²SCAN": 0.41, "LAK": 0.42, "HSE06": 0.43}], "agreement": {"margin": 0.1, "all methods": {"on_each_member's_sign": {"agree": 5, "disagree": 0}, "on_each_pair's_order": {"agree": 4, "disagree": 0, "too_close_to_tell": 6}}, "LAK against r²SCAN": {"on_each_member's_sign": {"agree": 5, "disagree": 0}, "on_each_pair's_order": {"agree": 4, "disagree": 0, "too_close_to_tell": 6}, "mean_difference": 0.008, "mean_absolute_difference_as_percent_of_the_mean_size": 2.7, "mean_absolute_difference_in_changes_between_members_as_percent_of_their_mean_size": null}, "HSE06 against r²SCAN": {"on_each_member's_sign": {"agree": 5, "disagree": 0}, "on_each_pair's_order": {"agree": 4, "disagree": 0, "too_close_to_tell": 6}, "mean_difference": 0.01, "mean_absolute_difference_as_percent_of_the_mean_size": 3.4, "mean_absolute_difference_in_changes_between_members_as_percent_of_their_mean_size": null}}}, {"quantity": "the mean over a film of the binding energy of O 1s less In 3d's, less the same in crystalline In₂O₃, in eV", "methods_and_checks": ["Plane-wave PAW DFT in VASP 6.6.1, with the potentials In_d, Ga_d_GW, Zn, O and H, at 450 eV, in a periodic amorphous cell of about 72 metal atoms, made self-consistent at the one k-point (¼, ¼, ¼). Each run begins with a rough one in PBEsol, which in a charged cell gives a BRMIX warning, as it starts from neutral atoms. Every run is a single point at a structure that r²SCAN relaxed in our DFT code, in a cell that a learned potential had quenched. r²SCAN and LAK are meta-GGAs, and HSE06 is a screened hybrid. A shift is a core electron's binding energy, as XPS sees it, less its element's mean in the perfect cell. An initial-state shift has no hole, and is that of the depth of r²SCAN's 1s level, for the metals too. A shift with the hole comes from the cost in total energy of taking an electron from one atom's O 1s, In 3d, Ga 2p or Zn 2p shell and out of the cell, while the valence electrons relax, without spin, and the atoms and the other core electrons are held. That cost less the 1s level's depth is set against its mean over eight O, or two atoms of that metal, drawn at random from the perfect cell, and the difference is added to the initial-state shift. So a cell's drawn atoms of one element have the same mean shift in every method, and the methods' agreement on the metals is partly by construction. The crystals were relaxed in r²SCAN in VASP, and then run likewise. In, Ga and Zn count as bonded to O within 2.65, 2.35 and 2.5 Å, and to H within 2.45, 2.2 and 2.25, and H to O within 1.3. An initial-state shift can have the wrong sign beside a defect: in our first 450 or so defects, r²SCAN's hole added 0.4 to 1.0 eV at a hydroxyl, and took 0.3 to 1.0 eV from a metal with trapped electrons, 0.2 ± 0.1 from a hydride's metal and 0.1 ± 0.2 from an O beside a vacancy. Beside a charged defect that was alone, with no free carriers, the shifts would be roughly 0.2 eV higher for each positive charge and lower for each negative one, which can be 100% of them, and that isn't added. The few drawn atoms leave the zero of the shifts with a hole unsure by about 0.04 eV, or 8% of a shift of 0.5 eV. In five defects' cells, a cutoff of 600 eV or four k-points moved r²SCAN's shifts by at most 0.01 eV, or 2% of their mean size. Between gases, such shifts were within about 5% of those of PySCF with all electrons, though each metal had only two or three gases. No larger cell was tried, and no second code has repeated a film. Against hydroxyls' measured O 1s shifts in eight crystalline hydroxides and oxyhydroxides, r²SCAN's were 14% (0.16 eV) off on average, mostly too small, which passes our bar of 25%. LAK's and HSE06's were 12% off. In amorphous InGaZnO₄, ZnGa₂O₄ and ZnAl₂O₄, seven separations of O 1s from a metal's line, less the same in that metal's own oxide, were 92% (0.23 eV) off in r²SCAN, which misses that bar, though the sources themselves scatter by 0.1 to 0.3 eV. The shifts of metal–metal bonds in GaSe and InSe had the right sign and were 33% too small, but are too few for a test. No shift at a vacancy or a hydride was checked. The methods share their atoms, so they can agree on a difference that is only the sample's scatter."], "members": [{"member": "In:Ga:Zn = 1:0:1, cooled at 10 K/ps", "note": "Over 7 values, with a standard error of about 0.02.", "r²SCAN": -0.05, "LAK": -0.07, "HSE06": -0.09}, {"member": "In:Ga:Zn = 5:1:6, cooled at 10 K/ps", "note": "Over 7 values, with a standard error of about 0.01.", "r²SCAN": -0.03, "LAK": -0.04, "HSE06": -0.06}, {"member": "In:Ga:Zn = 2:1:3, cooled at 10 K/ps", "note": "Over 7 values, with a standard error of about 0.03.", "r²SCAN": 0.05, "LAK": 0.04, "HSE06": 0.02}, {"member": "In:Ga:Zn = 1:1:2, cooled at 30 K/ps", "note": "Over 8 values, with a standard error of about 0.02.", "r²SCAN": 0.14, "LAK": 0.13, "HSE06": 0.11}], "agreement": {"margin": 0.04, "all methods": {"on_each_member's_sign": {"agree": 2, "disagree": 0, "too_close_to_tell": 2}, "on_each_pair's_order": {"agree": 5, "disagree": 0, "too_close_to_tell": 1}}, "LAK against r²SCAN": {"on_each_member's_sign": {"agree": 2, "disagree": 0, "too_close_to_tell": 2}, "on_each_pair's_order": {"agree": 5, "disagree": 0, "too_close_to_tell": 1}, "mean_difference": -0.0125, "mean_absolute_difference_as_percent_of_the_mean_size": 18.5, "mean_absolute_difference_in_changes_between_members_as_percent_of_their_mean_size": 4.6}, "HSE06 against r²SCAN": {"on_each_member's_sign": {"agree": 2, "disagree": 0, "too_close_to_tell": 2}, "on_each_pair's_order": {"agree": 5, "disagree": 0, "too_close_to_tell": 1}, "mean_difference": -0.0325, "mean_absolute_difference_as_percent_of_the_mean_size": 48.1, "mean_absolute_difference_in_changes_between_members_as_percent_of_their_mean_size": 4.6}}}, {"quantity": "the mean over a film of the binding energy of O 1s less Zn 2p's, less the same in crystalline ZnO, in eV", "methods_and_checks": ["Plane-wave PAW DFT in VASP 6.6.1, with the potentials In_d, Ga_d_GW, Zn, O and H, at 450 eV, in a periodic amorphous cell of about 72 metal atoms, made self-consistent at the one k-point (¼, ¼, ¼). Each run begins with a rough one in PBEsol, which in a charged cell gives a BRMIX warning, as it starts from neutral atoms. Every run is a single point at a structure that r²SCAN relaxed in our DFT code, in a cell that a learned potential had quenched. r²SCAN and LAK are meta-GGAs, and HSE06 is a screened hybrid. A shift is a core electron's binding energy, as XPS sees it, less its element's mean in the perfect cell. An initial-state shift has no hole, and is that of the depth of r²SCAN's 1s level, for the metals too. A shift with the hole comes from the cost in total energy of taking an electron from one atom's O 1s, In 3d, Ga 2p or Zn 2p shell and out of the cell, while the valence electrons relax, without spin, and the atoms and the other core electrons are held. That cost less the 1s level's depth is set against its mean over eight O, or two atoms of that metal, drawn at random from the perfect cell, and the difference is added to the initial-state shift. So a cell's drawn atoms of one element have the same mean shift in every method, and the methods' agreement on the metals is partly by construction. The crystals were relaxed in r²SCAN in VASP, and then run likewise. In, Ga and Zn count as bonded to O within 2.65, 2.35 and 2.5 Å, and to H within 2.45, 2.2 and 2.25, and H to O within 1.3. An initial-state shift can have the wrong sign beside a defect: in our first 450 or so defects, r²SCAN's hole added 0.4 to 1.0 eV at a hydroxyl, and took 0.3 to 1.0 eV from a metal with trapped electrons, 0.2 ± 0.1 from a hydride's metal and 0.1 ± 0.2 from an O beside a vacancy. Beside a charged defect that was alone, with no free carriers, the shifts would be roughly 0.2 eV higher for each positive charge and lower for each negative one, which can be 100% of them, and that isn't added. The few drawn atoms leave the zero of the shifts with a hole unsure by about 0.04 eV, or 8% of a shift of 0.5 eV. In five defects' cells, a cutoff of 600 eV or four k-points moved r²SCAN's shifts by at most 0.01 eV, or 2% of their mean size. Between gases, such shifts were within about 5% of those of PySCF with all electrons, though each metal had only two or three gases. No larger cell was tried, and no second code has repeated a film. Against hydroxyls' measured O 1s shifts in eight crystalline hydroxides and oxyhydroxides, r²SCAN's were 14% (0.16 eV) off on average, mostly too small, which passes our bar of 25%. LAK's and HSE06's were 12% off. In amorphous InGaZnO₄, ZnGa₂O₄ and ZnAl₂O₄, seven separations of O 1s from a metal's line, less the same in that metal's own oxide, were 92% (0.23 eV) off in r²SCAN, which misses that bar, though the sources themselves scatter by 0.1 to 0.3 eV. The shifts of metal–metal bonds in GaSe and InSe had the right sign and were 33% too small, but are too few for a test. No shift at a vacancy or a hydride was checked. The methods share their atoms, so they can agree on a difference that is only the sample's scatter."], "members": [{"member": "In:Ga:Zn = 1:0:1, cooled at 10 K/ps", "note": "Over 7 values, with a standard error of about 0.02.", "r²SCAN": -0.52, "LAK": -0.53, "HSE06": -0.49}, {"member": "In:Ga:Zn = 5:1:6, cooled at 10 K/ps", "note": "Over 7 values, with a standard error of about 0.03.", "r²SCAN": -0.47, "LAK": -0.46, "HSE06": -0.43}, {"member": "In:Ga:Zn = 2:1:3, cooled at 10 K/ps", "note": "Over 7 values, with a standard error of about 0.03.", "r²SCAN": -0.39, "LAK": -0.39, "HSE06": -0.35}, {"member": "In:Ga:Zn = 1:1:2, cooled at 30 K/ps", "note": "Over 8 values, with a standard error of about 0.02.", "r²SCAN": -0.37, "LAK": -0.37, "HSE06": -0.34}, {"member": "In:Ga:Zn = 0:1:1, cooled at 10 K/ps", "note": "Over 8 values, with a standard error of about 0.03.", "r²SCAN": -0.17, "LAK": -0.15, "HSE06": -0.15}], "agreement": {"margin": 0.05, "all methods": {"on_each_member's_sign": {"agree": 5, "disagree": 0}, "on_each_pair's_order": {"agree": 8, "disagree": 0, "too_close_to_tell": 2}}, "LAK against r²SCAN": {"on_each_member's_sign": {"agree": 5, "disagree": 0}, "on_each_pair's_order": {"agree": 8, "disagree": 0, "too_close_to_tell": 2}, "mean_difference": 0.004, "mean_absolute_difference_as_percent_of_the_mean_size": 2.1, "mean_absolute_difference_in_changes_between_members_as_percent_of_their_mean_size": 8.8}, "HSE06 against r²SCAN": {"on_each_member's_sign": {"agree": 5, "disagree": 0}, "on_each_pair's_order": {"agree": 8, "disagree": 0, "too_close_to_tell": 2}, "mean_difference": 0.032, "mean_absolute_difference_as_percent_of_the_mean_size": 8.3, "mean_absolute_difference_in_changes_between_members_as_percent_of_their_mean_size": 6.3}}}, {"quantity": "the standard deviation over a film of the Ga 2p shift of an atom drawn at random, with the hole, in eV", "methods_and_checks": ["Plane-wave PAW DFT in VASP 6.6.1, with the potentials In_d, Ga_d_GW, Zn, O and H, at 450 eV, in a periodic amorphous cell of about 72 metal atoms, made self-consistent at the one k-point (¼, ¼, ¼). Each run begins with a rough one in PBEsol, which in a charged cell gives a BRMIX warning, as it starts from neutral atoms. Every run is a single point at a structure that r²SCAN relaxed in our DFT code, in a cell that a learned potential had quenched. r²SCAN and LAK are meta-GGAs, and HSE06 is a screened hybrid. A shift is a core electron's binding energy, as XPS sees it, less its element's mean in the perfect cell. An initial-state shift has no hole, and is that of the depth of r²SCAN's 1s level, for the metals too. A shift with the hole comes from the cost in total energy of taking an electron from one atom's O 1s, In 3d, Ga 2p or Zn 2p shell and out of the cell, while the valence electrons relax, without spin, and the atoms and the other core electrons are held. That cost less the 1s level's depth is set against its mean over eight O, or two atoms of that metal, drawn at random from the perfect cell, and the difference is added to the initial-state shift. So a cell's drawn atoms of one element have the same mean shift in every method, and the methods' agreement on the metals is partly by construction. The crystals were relaxed in r²SCAN in VASP, and then run likewise. In, Ga and Zn count as bonded to O within 2.65, 2.35 and 2.5 Å, and to H within 2.45, 2.2 and 2.25, and H to O within 1.3. An initial-state shift can have the wrong sign beside a defect: in our first 450 or so defects, r²SCAN's hole added 0.4 to 1.0 eV at a hydroxyl, and took 0.3 to 1.0 eV from a metal with trapped electrons, 0.2 ± 0.1 from a hydride's metal and 0.1 ± 0.2 from an O beside a vacancy. Beside a charged defect that was alone, with no free carriers, the shifts would be roughly 0.2 eV higher for each positive charge and lower for each negative one, which can be 100% of them, and that isn't added. The few drawn atoms leave the zero of the shifts with a hole unsure by about 0.04 eV, or 8% of a shift of 0.5 eV. In five defects' cells, a cutoff of 600 eV or four k-points moved r²SCAN's shifts by at most 0.01 eV, or 2% of their mean size. Between gases, such shifts were within about 5% of those of PySCF with all electrons, though each metal had only two or three gases. No larger cell was tried, and no second code has repeated a film. Against hydroxyls' measured O 1s shifts in eight crystalline hydroxides and oxyhydroxides, r²SCAN's were 14% (0.16 eV) off on average, mostly too small, which passes our bar of 25%. LAK's and HSE06's were 12% off. In amorphous InGaZnO₄, ZnGa₂O₄ and ZnAl₂O₄, seven separations of O 1s from a metal's line, less the same in that metal's own oxide, were 92% (0.23 eV) off in r²SCAN, which misses that bar, though the sources themselves scatter by 0.1 to 0.3 eV. The shifts of metal–metal bonds in GaSe and InSe had the right sign and were 33% too small, but are too few for a test. No shift at a vacancy or a hydride was checked. The methods share their atoms, so they can agree on a difference that is only the sample's scatter."], "members": [{"member": "In:Ga:Zn = 5:1:6, cooled at 10 K/ps", "note": "Over 14 values, with a standard error of about 0.04.", "r²SCAN": 0.2, "LAK": 0.2, "HSE06": 0.21}, {"member": "In:Ga:Zn = 2:1:3, cooled at 10 K/ps", "note": "Over 14 values, with a standard error of about 0.04.", "r²SCAN": 0.2, "LAK": 0.2, "HSE06": 0.21}, {"member": "In:Ga:Zn = 1:1:2, cooled at 30 K/ps", "note": "Over 16 values, with a standard error of about 0.04.", "r²SCAN": 0.23, "LAK": 0.24, "HSE06": 0.23}, {"member": "In:Ga:Zn = 0:1:1, cooled at 10 K/ps", "note": "Over 16 values, with a standard error of about 0.04.", "r²SCAN": 0.21, "LAK": 0.22, "HSE06": 0.22}], "agreement": {"margin": 0.06, "all methods": {"on_each_member's_sign": {"agree": 4, "disagree": 0}, "on_each_pair's_order": {"agree": 0, "disagree": 0, "too_close_to_tell": 6}}, "LAK against r²SCAN": {"on_each_member's_sign": {"agree": 4, "disagree": 0}, "on_each_pair's_order": {"agree": 0, "disagree": 0, "too_close_to_tell": 6}, "mean_difference": 0.005, "mean_absolute_difference_as_percent_of_the_mean_size": 2.4, "mean_absolute_difference_in_changes_between_members_as_percent_of_their_mean_size": null}, "HSE06 against r²SCAN": {"on_each_member's_sign": {"agree": 4, "disagree": 0}, "on_each_pair's_order": {"agree": 0, "disagree": 0, "too_close_to_tell": 6}, "mean_difference": 0.0075, "mean_absolute_difference_as_percent_of_the_mean_size": 3.6, "mean_absolute_difference_in_changes_between_members_as_percent_of_their_mean_size": null}}}, {"quantity": "the mean over a film of the binding energy of O 1s less Ga 2p's, less the same in crystalline β-Ga₂O₃, in eV", "methods_and_checks": ["Plane-wave PAW DFT in VASP 6.6.1, with the potentials In_d, Ga_d_GW, Zn, O and H, at 450 eV, in a periodic amorphous cell of about 72 metal atoms, made self-consistent at the one k-point (¼, ¼, ¼). Each run begins with a rough one in PBEsol, which in a charged cell gives a BRMIX warning, as it starts from neutral atoms. Every run is a single point at a structure that r²SCAN relaxed in our DFT code, in a cell that a learned potential had quenched. r²SCAN and LAK are meta-GGAs, and HSE06 is a screened hybrid. A shift is a core electron's binding energy, as XPS sees it, less its element's mean in the perfect cell. An initial-state shift has no hole, and is that of the depth of r²SCAN's 1s level, for the metals too. A shift with the hole comes from the cost in total energy of taking an electron from one atom's O 1s, In 3d, Ga 2p or Zn 2p shell and out of the cell, while the valence electrons relax, without spin, and the atoms and the other core electrons are held. That cost less the 1s level's depth is set against its mean over eight O, or two atoms of that metal, drawn at random from the perfect cell, and the difference is added to the initial-state shift. So a cell's drawn atoms of one element have the same mean shift in every method, and the methods' agreement on the metals is partly by construction. The crystals were relaxed in r²SCAN in VASP, and then run likewise. In, Ga and Zn count as bonded to O within 2.65, 2.35 and 2.5 Å, and to H within 2.45, 2.2 and 2.25, and H to O within 1.3. An initial-state shift can have the wrong sign beside a defect: in our first 450 or so defects, r²SCAN's hole added 0.4 to 1.0 eV at a hydroxyl, and took 0.3 to 1.0 eV from a metal with trapped electrons, 0.2 ± 0.1 from a hydride's metal and 0.1 ± 0.2 from an O beside a vacancy. Beside a charged defect that was alone, with no free carriers, the shifts would be roughly 0.2 eV higher for each positive charge and lower for each negative one, which can be 100% of them, and that isn't added. The few drawn atoms leave the zero of the shifts with a hole unsure by about 0.04 eV, or 8% of a shift of 0.5 eV. In five defects' cells, a cutoff of 600 eV or four k-points moved r²SCAN's shifts by at most 0.01 eV, or 2% of their mean size. Between gases, such shifts were within about 5% of those of PySCF with all electrons, though each metal had only two or three gases. No larger cell was tried, and no second code has repeated a film. Against hydroxyls' measured O 1s shifts in eight crystalline hydroxides and oxyhydroxides, r²SCAN's were 14% (0.16 eV) off on average, mostly too small, which passes our bar of 25%. LAK's and HSE06's were 12% off. In amorphous InGaZnO₄, ZnGa₂O₄ and ZnAl₂O₄, seven separations of O 1s from a metal's line, less the same in that metal's own oxide, were 92% (0.23 eV) off in r²SCAN, which misses that bar, though the sources themselves scatter by 0.1 to 0.3 eV. The shifts of metal–metal bonds in GaSe and InSe had the right sign and were 33% too small, but are too few for a test. No shift at a vacancy or a hydride was checked. The methods share their atoms, so they can agree on a difference that is only the sample's scatter."], "members": [{"member": "In:Ga:Zn = 5:1:6, cooled at 10 K/ps", "note": "Over 7 values, with a standard error of about 0.04.", "r²SCAN": -0.44, "LAK": -0.44, "HSE06": -0.45}, {"member": "In:Ga:Zn = 2:1:3, cooled at 10 K/ps", "note": "Over 7 values, with a standard error of about 0.05.", "r²SCAN": -0.36, "LAK": -0.36, "HSE06": -0.37}, {"member": "In:Ga:Zn = 1:1:2, cooled at 30 K/ps", "note": "Over 8 values, with a standard error of about 0.03.", "r²SCAN": -0.25, "LAK": -0.25, "HSE06": -0.27}, {"member": "In:Ga:Zn = 0:1:1, cooled at 10 K/ps", "note": "Over 8 values, with a standard error of about 0.02.", "r²SCAN": -0.11, "LAK": -0.09, "HSE06": -0.13}], "agreement": {"margin": 0.07, "all methods": {"on_each_member's_sign": {"agree": 4, "disagree": 0}, "on_each_pair's_order": {"agree": 6, "disagree": 0}}, "LAK against r²SCAN": {"on_each_member's_sign": {"agree": 4, "disagree": 0}, "on_each_pair's_order": {"agree": 6, "disagree": 0}, "mean_difference": 0.005, "mean_absolute_difference_as_percent_of_the_mean_size": 1.7, "mean_absolute_difference_in_changes_between_members_as_percent_of_their_mean_size": 5.5}, "HSE06 against r²SCAN": {"on_each_member's_sign": {"agree": 4, "disagree": 0}, "on_each_pair's_order": {"agree": 6, "disagree": 0}, "mean_difference": -0.015, "mean_absolute_difference_as_percent_of_the_mean_size": 5.2, "mean_absolute_difference_in_changes_between_members_as_percent_of_their_mean_size": 3.6}}}]}